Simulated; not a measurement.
{"formula": "SrF2", "space_group": "Fm-3m", "property": "the gap and the moments in a hybrid functional", "method": {"name": "a hybrid functional, starting from the crystal as relaxed in r²SCAN", "program": "dft", "settings": {"hybrid": "r2SCAN0"}, "run_in": "r²SCAN0", "as_run": ["The DFT code calculated the crystal as relaxed in r²SCAN, with no atom moved, in r²SCAN0, which has 25% exact exchange at every range, with the rest of exchange and correlation from r²SCAN."], "in_general": "Bands and any moments are made self-consistent in the hybrid from the ground state's magnetic order, with atoms held and without spin–orbit coupling. The less a crystal screens, the more exact exchange it needs. In our tests against 125 nonmagnetic solids' measured gaps, HSE06 was mostly nearer where PBE0 gave under 5 eV, which averaged 0.5 too wide. PBE0 was nearer above. Beyond 6.5 eV both fell short. The DFT code gives the levels and the moments, and our own scripts find the band edges among them."}, "notes": ["The DFT code calculated the crystal as relaxed in r²SCAN, with no atom moved, in r²SCAN0, which has 25% exact exchange at every range, with the rest of exchange and correlation from r²SCAN."], "values": {"band_gap_by_r²SCAN0_in_eV": 10.15}, "structure": {"cell": {"a": 5.791}, "sites": [["Sr", "4a", 0, 0, 0], ["F", "8c", 0.25, 0.25, 0.25]], "relaxed_in": "r²SCAN", "starting_structure": "a measured one from the Crystallography Open Database"}, "notes_on_the_results": {"notes": ["Band gap (r²SCAN0): 10.15 eV, indirect, from X to Γ. The least direct gap is 10.25 eV, at Γ. r²SCAN's own gap is 7.60 eV, and its least direct gap is 7.70 eV."]}, "run_times": {"this_calculation": ["r²SCAN0 single point with band energies (3 atoms, 5×5×5 k-mesh, bands at 4 k-points): 4 s on 16 vCPUs (Intel Xeon)."]}}